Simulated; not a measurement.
{"formula": "Ca2Sn2Bi", "space_group": "P4/mbm", "property": "Bader charges", "method": {"name": "r²SCAN+rVV10, with Bader's analysis of the density", "program": "our DFT code", "known_error": "In our tests on over 100 crystals, our DFT code's and VASP's mean charges of an element differed by 0.01 e in the median, and by about 0.3 e at most, in perchlorates, where our DFT code's match a calculation with all the electrons."}, "notes": ["A Bader charge is not an oxidation state: in a salt it's usually smaller, and in an alloy it also counts how the atoms share the space.", "Our own script averages the atoms' charges, and gives any maximum of the density on a bond between two like atoms of a non-metal or metalloid to those atoms.", "Electrons between the atoms, as in an electride, count as an atom's unless the density has a maximum there.", "The values leave out spin–orbit coupling."], "values": {"mean_charges_e": {"Ca": 1.38, "Sn": -1.11, "Bi": -0.53}, "mean_basin_volumes_Å3": {"Ca": 15.8, "Sn": 38.4, "Bi": 40.9}}, "structure": {"cell": {"a": 8.086, "c": 4.566}, "sites": [["Ca", "4g", 0.1749, 0.6749, 0], ["Sn", "4h", 0.376, 0.876, 0.5], ["Bi", "2b", 0, 0, 0.5]], "relaxed_in": "r²SCAN+rVV10", "starting_structure": "a calculated one from the Alexandria database"}, "ground_state": {"method": "r²SCAN+rVV10", "program": "our DFT code", "energy_above_hull_meV_per_atom": 64, "magnetic_order": "none"}, "run_times": {"this_property": ["Our DFT code, r²SCAN+rVV10 single point with Bader charges (10 atoms, 300 k-points): 31 s on 4 vCPUs (AMD EPYC)."]}}